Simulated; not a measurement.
{"formula": "SrB5O7F3", "space_group": "Cmc2_1", "property": "lattice thermal conductivity", "of": {"temperature_K": 600}, "method": {"name": "the phonons' Boltzmann equation with three-phonon, four-phonon and isotope scattering, and wave-like tunnelling between branches, on forces from r²SCAN", "program": "The DFT code, and phono3py 4.13, with our own scripts for the force constants, the four-phonon rates and the isotopes' scattering", "known_error": "In our test of r²SCAN near 300 K on 44 crystals that are bonded in three dimensions, it lay typically 13% above single crystals' measured values and 50% above polycrystals', and one in ten was off by a factor of 2. Our first tests had four-phonon rates from the quartic constants alone. With this record's method, on r²SCAN's or r²SCAN+rVV10's forces from the DFT code, 68 crystals' conductivities near 300 K lay a median of 12% above their measured values, and missed them by a factor of 1.3 on average. Most of those have no molecular ion."}, "notes": ["The crystal is taken as perfectly ordered, and any mixing of its elements on one kind of site, as in a solid solution, would usually lower the conductivity, and greatly if their masses differ widely.", "The conductivity is a mean over directions, for the perfect lattice as it is at 0 K, whether or not that survives to this temperature.", "The force constants were fitted to the forces in 70 randomly displaced supercells, with Born charges found by perturbation theory with r²SCAN.", "The strongest bonds set the cubic forces' share, which says little of a loosely held atom.", "The carriers' medians are weighted by the heat that each mode carries, and that of the free path needn't be the product of the other two. These medians follow whichever modes still carry the heat, so more scattering can raise them.", "The carriers' speed along a direction is only its part that way, and the figures that name no direction are of the mean.", "Branches are counted from the lowest at each wavevector.", "The phonons' mesh has 150 wavevectors, and a listed mode's share of the heat is that of all its equivalent wavevectors together. The modes nearest Γ also stand for the longer waves that the mesh misses, so their shares, and those of the lowest frequencies, depend on the mesh.", "Tunnelling between branches is in the conductivity, and is left out of the shares of the heat and of the medians.", "An element's sites are numbered in the order in which the structure lists them.", "Wavevectors q are in the reciprocal axes of the conventional cell.", "The remaining notes are on the crystal's structure and ground state.", "The gap in r²SCAN is typically 20 to 30% too narrow, by our tests."], "caution": "The crystal's structure or ground state is in some doubt; see the notes after the results.", "values": {"conductivity_W_per_m_K": 1.7, "conductivity_by_axis_W_per_m_K": {"a": 2.1, "b": 0.95, "c": 2.1}, "isotopically_pure_conductivity_W_per_m_K": 1.8, "conductivity_in_100_nm_grains_W_per_m_K": 1.6, "conductivity_by_axis_within_one_100_nm_grain_W_per_m_K": {"a": 2.0, "b": 0.89, "c": 2.0}, "frequency_below_which_heat_is_carried_in_100_nm_grains_cm-1": {"50%": 90, "90%": 713}, "percent_of_heat_by_the_lowest_three_branches_in_100_nm_grains": 40, "lattice_thermal_diffusivity_mm2_per_s": 0.56, "isochoric_heat_capacity_MJ_per_m3_K": 3.04, "heat_carriers": {"median_free_path_nm": null, "median_speed_km_per_s": 2.2, "median_lifetime_ps": null, "percent_of_heat_capacity_that_carries_half_the_heat": null}, "heat_carriers_along_the_best_direction": {"median_speed_km_per_s": 2.2, "median_lifetime_ps": null, "percent_of_heat_capacity_that_carries_half_the_heat": null}, "heat_carriers_along_the_worst_direction": {"median_speed_km_per_s": 2.1, "median_lifetime_ps": null, "percent_of_heat_capacity_that_carries_half_the_heat": null}, "frequency_below_which_heat_is_carried_cm-1": {"50%": 81, "90%": 706}, "percent_of_heat_by_frequency_cm-1": {"0 to 100": 57, "100 to 200": 11, "200 to 300": 6, "300 to 400": 1, "400 to 500": 6, "500 to 600": 6, "600 to 700": 4, "700 to 800": 3, "800 to 900": 1, "900 to 1000": 3, "over 1000": 4}, "percent_of_heat_by_branch": {"1": 15, "2": 14, "3": 13, "4": 8, "5": 5, "6": 1, "7 to 96": 44}, "modes_that_carry_the_most_heat": [{"branch": 4, "at": "q = (0, 0, 1/5)", "equivalent_wavevectors": 2, "frequency_cm-1": 46, "speed_km_per_s": 5.1, "lifetime_ps": null, "percent_of_heat": null}, {"branch": 3, "at": "q = (1/3, 0, 0)", "equivalent_wavevectors": 2, "frequency_cm-1": 59, "speed_km_per_s": 4.5, "lifetime_ps": null, "percent_of_heat": null}, {"branch": 3, "at": "q = (1/3, 1/5, 0)", "equivalent_wavevectors": 4, "frequency_cm-1": 61, "speed_km_per_s": 4.2, "lifetime_ps": null, "percent_of_heat": null}, {"branch": 2, "at": "q = (1/3, 1/5, 1/5)", "equivalent_wavevectors": 8, "frequency_cm-1": 55, "speed_km_per_s": 3.4, "lifetime_ps": null, "percent_of_heat": null}, {"branch": 2, "at": "q = (0, 1/5, 0)", "equivalent_wavevectors": 2, "frequency_cm-1": 17, "speed_km_per_s": 2.1, "lifetime_ps": null, "percent_of_heat": null}, {"branch": 1, "at": "q = (1/3, 0, 0)", "equivalent_wavevectors": 2, "frequency_cm-1": 28, "speed_km_per_s": 2.8, "lifetime_ps": null, "percent_of_heat": null}, {"branch": 1, "at": "q = (0, 0, 1/5)", "equivalent_wavevectors": 2, "frequency_cm-1": 16, "speed_km_per_s": 1.9, "lifetime_ps": null, "percent_of_heat": null}, {"branch": 5, "at": "q = (1/3, 1/5, 0)", "equivalent_wavevectors": 4, "frequency_cm-1": 83, "speed_km_per_s": 4.6, "lifetime_ps": null, "percent_of_heat": null}], "heat_capacity_weighted_anharmonic_linewidth_percent_of_frequency": 3.4, "cubic_forces_at_classical_thermal_displacements_percent_of_harmonic": 16, "four_phonon_percent_of_heat_carrying_phonons_scattering": 13, "tunnelling_percent_of_conductivity": 38}, "structure": {"cell": {"a": 10.018, "b": 8.666, "c": 8.096}, "sites": [["Sr", "4a", 0, 0.2417, 0], ["B", "4a", 0, 0.1744, 0.3833], ["B", "8b", 0.1349, 0.3559, 0.5792], ["B", "8b", 0.2339, 0.2338, 0.3262], ["O", "4a", 0, 0.3082, 0.5037], ["O", "8b", 0.1145, 0.1765, 0.2761], ["O", "8b", 0.1493, 0.2881, 0.7417], ["O", "8b", 0.243, 0.3136, 0.471], ["F", "4a", 0, 0.0384, 0.481], ["F", "8b", 0.1316, 0.4806, 0.0928]], "relaxed_in": "r²SCAN", "starting_structure": "a calculated one from the Open Quantum Materials Database"}, "ground_state": {"method": "r²SCAN", "program": "dft", "energy_above_hull_meV_per_atom": 0, "magnetic_order": "none"}, "notes_on_the_results": {"notes": ["The isotopes' scattering is by Tamura's formula, with each atom's density of modes from our own sum over 10,416 wavevectors, in place of phono3py's widths.", "The four-phonon rates are our own sum of the golden rule. Beside the quartic constants, their amplitude has the cubic ones in second order, which cancel much of the quartic term where stiff bonds swing.", "Resonances, which the three-phonon rates already count, are subtracted from the four-phonon ones, and a rate that then falls below zero is set to zero.", "The conductivity along a may not be converged, since the mesh of phonons has no more wavevectors along a than the coarser one that checks it.", "The value along c is rough, since in the relaxation-time approximation it changes by 24% between a coarser mesh of phonons and this one.", "In a piezoelectric crystal single modes' lifetimes are sensitive to the dynamical quadrupoles, which are left out. So the listed modes have no lifetimes or shares of the heat, and only the speed is given for the carriers.", "The conductivity would be 10% higher without four-phonon scattering, and unchanged in the relaxation-time approximation.", "Our own correction for the longest sound waves, which phono3py's mesh samples poorly, gives 8% of the conductivity.", "The grains' walls are taken to scatter every phonon. The conductivity in grains includes 0.65 W/(m K) of tunnelling, which was calculated again with the walls' scattering added to the modes' widths. The values by axis within one grain include tunnelling.", "Tunnelling isn't calculated again for the mean values without four-phonon scattering and with one isotope of each element, but is held at 0.65 W/(m K).", "By the fitted force constants, the lowest optical mode at Γ is 35 cm⁻¹, with 53% of its kinetic energy on F (50% on F2) and 38% on O (20% on O3 and 15% on O4); and the lowest mode of the waves that double the cell, at q = (0, 0, 1/2), is 36 cm⁻¹, with 31% of its kinetic energy on O (11% on O4), 29% on Sr, 26% on F (14% on F2 and 12% on F1) and 14% on B. Under 40 cm⁻¹ the fit can be off by tens of cm⁻¹, and can hide a weak instability. A mode can be low because its atoms are heavy, so these shares needn't show which atom is held most loosely.", "A separate calculation of its harmonic spectrum, by frozen waves, found no imaginary mode at its own wavevectors.", "The remaining notes are on the crystal's structure and ground state.", "The crystal's relaxation moved far from the starting structure."]}, "run_times": {"this_property": ["Drawing of randomly displaced supercells: 4 s on 4 vCPUs (AMD EPYC).", "r²SCAN single point, 74 runs: from 7 s (128 atoms, 2 k-points) to 36 s (160 atoms, 2×2×2 k-mesh) on 16 vCPUs, summing to 19 min.", "r²SCAN DFPT permittivity and Born charges with their ground state (32 atoms, 32 k-points, further k-points of its own for the field's response): 20 s on 16 vCPUs (AMD EPYC).", "phono3py and our own script, phonon Boltzmann transport with three-phonon scattering and randomly sampled four-phonon processes, after a fit of force constants to given forces (32 atoms, 150 three-phonon q-points): 21 min on 16 vCPUs (AMD EPYC).", "Together these used 11 vCPU-hours."]}}